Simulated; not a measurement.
{"formula": "Ti5Ni6Zn", "space_group": "Immm", "property": "plasma frequency and Fermi velocity", "method": {"name": "r²SCAN", "program": "The DFT code and BoltzTraP2 26.3.1", "known_error": "In our tests on 28 metals, its plasma frequencies missed the measured ones by 13% in the median and were mostly too high, most of all in the magnets Fe and FeSn, at 1.7 and 2.6 times the measured."}, "notes": ["BoltzTraP2 interpolated the bands from 4232 irreducible k-points. The sums over the Fermi surface are at 300 K, without spin–orbit coupling. The plasma frequency is Drude's, unscreened. All electrons are taken to have one mean free path λ, which isn't calculated. Correlations that make electrons heavier are left out."], "structure": {"cell": {"a": 4.18, "b": 6.03, "c": 12.545}, "sites": [["Ti", "2a", 0, 0, 0], ["Ti", "4i", 0, 0, 0.347], ["Ti", "4j", 0.5, 0, 0.1706], ["Ni", "4h", 0, 0.2804, 0.5], ["Ni", "8l", 0, 0.2315, 0.18], ["Zn", "2d", 0.5, 0, 0.5]], "relaxed_in": "r²SCAN", "starting_structure": "a calculated one from the Alexandria database"}, "values": {"plasma_frequency_eV": 3.16, "rms_fermi_velocity_1e5_m_per_s": 2.36, "resistivity_times_mean_free_path_1e-16_ohm_m2": 12.9, "lowest_plasma_frequency_eV": 2.72, "highest_plasma_frequency_eV": 3.49, "resistivity_times_mean_free_path_along_best_axis_1e-16_ohm_m2": 11.1, "resistivity_times_mean_free_path_along_worst_axis_1e-16_ohm_m2": 16.8}, "ground_state": {"method": "r²SCAN", "program": "dft", "energy_above_hull_meV_per_atom": 49, "magnetic_order": "none"}, "notes_on_the_results": {"notes": ["The plasma frequency is 3.49 eV along b, 3.23 along a and 2.72 along c, with a root mean square of 3.16. On their own k-mesh, these sums have 0.91 states per eV and atom at the Fermi level.", "The resistivity times λ is 11.1 × 10⁻¹⁶ Ω m² along b, 12.1 along a and 16.8 along c, with a harmonic mean of 12.9."]}, "run_times": {"this_property": ["r²SCAN single point with band energies, 14 runs (12 atoms, 320 k-points): from 12 s (bands at 93 k-points) to 47 s (bands at 757 k-points) on 16 vCPUs, summing to 7.0 min.", "BoltzTraP2, band interpolation and Boltzmann transport, 4 runs (12 atoms, 9 bands): from 4 s (93 irreducible k-points) to 14 s (1,513 irreducible k-points) on 4 vCPUs (AMD EPYC), summing to 28 s.", "BoltzTraP2, band interpolation and Boltzmann transport (12 atoms, 9 bands, 4,232 irreducible k-points): 72 s on 32 vCPUs (AMD EPYC).", "Together these used 2.5 vCPU-hours."]}}